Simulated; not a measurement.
{"formula": "LiSr3Be3(BO3)3F4", "space_group": "R3m", "property": "large polarons", "method": {"name": "r²SCAN, by Fröhlich's model and Feynman's solution of it, from the band masses, the Born charges and the vibrations at Γ", "program": "dft", "known_error": "In our tests on six simple semiconductors and halides, the electrons' coupling lay within 20% of the value that follows from measurements in five (listed by Devreese, arXiv:cond-mat/0004497) and was half of it in CuCl (whose measured phonon we took from memory), and holes, edges of d or f bands and compounds of Pb, Bi or Po weren't tested."}, "notes": ["Masses are in electron masses, at the polar phonons' energy from each band edge, and α is the Fröhlich coupling. The model leaves out short-range forces, which can trap a carrier whatever its α.", "Here k is in the reciprocal vectors of the cell that is given.", "The remaining notes are on the crystal's structure and ground state.", "The gap in r²SCAN is typically 20 to 30% too narrow, by our tests."], "structure": {"cell": {"a": 10.45, "c": 8.321}, "sites": [["Li", "3a", 0, 0, -0.0008], ["Sr", "9b", 0.1329, 0.8671, 0.7229], ["Be", "9b", 0.2427, 0.7573, 0.0248], ["B", "9b", 0.1569, 0.8431, 0.2509], ["O", "9b", 0.2315, 0.7685, 0.2139], ["O", "18c", 0.0066, 0.2449, 0.2705], ["F", "3a", 0, 0, 0.3261], ["F", "9b", 0.2449, 0.7551, 0.562]], "relaxed_in": "r²SCAN", "starting_structure": "a calculated one from the Materials Cloud three-dimensional crystals database, as copied in the data set Massive Atomic Diversity"}, "values": {"electron_frohlich_coupling": 3.35, "electron_polaron_binding_meV": 198, "electron_polaron_mass_m_e": 1.2, "hole_frohlich_coupling": 6.22, "hole_polaron_binding_meV": null, "hole_polaron_mass_m_e": null, "mean_longitudinal_polar_phonon_meV": 56}, "ground_state": {"method": "r²SCAN", "program": "dft", "energy_above_hull_meV_per_atom": 50, "magnetic_order": "none"}, "notes_on_the_results": {"notes": ["ε∞ is 2.50 and ε₀ is 7.45, and 1/ε∞ − 1/ε₀, as a mean over directions, is 0.266. The longitudinal polar modes that screen most lie between 22 and 169 meV. One mean stands for them only roughly.", "Electrons, at Γ: the conductivity mass is 0.57, and α uses ⟨√m⟩² = 0.57. Summed over the polar modes, α is 3.35, and with a mean phonon of 56 meV the length √(ħ/2mω) is 10.9 Å. The polaron is bound by 198 meV, and its mass is 1.2.", "Holes, at the zone-boundary point k = (0, 1, 0.5): the conductivity mass is 1.9, and α uses ⟨√m⟩² = 1.9. Summed over the polar modes, α is 6.22, and with a mean phonon of 56 meV the length √(ħ/2mω) is 5.9 Å. The polaron is bound by 394 meV, and its mass is 15. The polaron's binding and mass count as no value, since so strongly coupled a carrier may well trap itself and hop, which a large polaron's model doesn't describe. Another valley at Γ, 0.11 eV further from the gap, is left out."]}, "run_times": {"this_property": ["r²SCAN DFPT Γ-point phonons, permittivity and Born charges with their ground state (23 atoms, 54 k-points, further k-points of its own for the field's response): 47 s on 16 vCPUs (AMD EPYC).", "r²SCAN single point with band energies, 2 runs (23 atoms, 54 k-points, bands at 56 k-points): 8 to 13 s each on 16 vCPUs (AMD EPYC).", "r²SCAN single point with band energies, 2 runs (23 atoms, 54 k-points, bands at 3 k-points): 13 s each on 4 vCPUs (AMD EPYC).", "Together these used 20 vCPU-minutes."]}}